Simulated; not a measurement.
{"formula": "Mg6Rh5In", "space_group": "Immm", "property": "relaxed structure and formation energy", "method": {"name": "r²SCAN", "program": "dft", "known_error": "On alloys and other crystals with few anions or none in our tests, it missed measured formation enthalpies by 0.05 eV per atom and volumes by 1.5% on average. Its competing phases and elements may have used any of our builds. Put on one zero, their energies agreed within 0.13 meV per atom in nine of ten, but about one magnetic run in fifty ended in another state."}, "notes": ["A learned potential took the relaxation's first steps, and DFT finished it. No distortion of lower symmetry was looked for, except any that an order of spins or orbitals brings, so the crystal may be unstable against one.", "The hull is built from a list of measured and predicted phases of these elements, in the same method. Most of those were relaxed by a learned potential and then loosely by DFT, which in a few left the potential's cell as it was.", "In our tests the cohesive energies of 22 transition metals missed by 0.4 eV per atom on average, and a compound carries its elements' errors in proportion.", "The states at the Fermi level are averaged over about 0.1 eV.", "A label such as Mg1 counts that element's sites, in the structure's order.", "The formation energy is relative to hcp Mg, fcc Rh and tetragonal In.", "Our list of phases has no other structure of this formula, so none was compared."], "structure": {"cell": {"a": 4.408, "b": 6.466, "c": 13.079}, "sites": [["Mg", "4g", 0, 0.2184, 0], ["Mg", "8l", 0, 0.2674, 0.3239], ["Rh", "2b", 0, 0.5, 0.5], ["Rh", "4i", 0, 0, 0.1699], ["Rh", "4j", 0.5, 0, 0.3491], ["In", "2c", 0.5, 0.5, 0]], "relaxed_in": "r²SCAN", "before_relaxation": {"source": "a calculated one from the Alexandria database", "space_group": "Immm", "cell": {"a": 4.456, "b": 6.526, "c": 13.162}, "sites": [["Mg", "4g", 0, 0.2184, 0], ["Mg", "8l", 0, 0.2676, 0.3241], ["Rh", "2b", 0, 0.5, 0.5], ["Rh", "4i", 0, 0, 0.1701], ["Rh", "4j", 0.5, 0, 0.349], ["In", "2c", 0.5, 0.5, 0]]}}, "values": {"formation_energy_eV_per_atom": -0.488, "energy_above_hull_meV_per_atom": 6, "cohesive_energy_eV_per_atom": 3.81, "band_gap_eV": 0.0, "states_at_fermi_level_per_eV_per_atom": 0.24, "unenhanced_sommerfeld_coefficient_mJ_per_K2_per_mol_of_atoms": 0.56, "density_g_per_cm3": 6.91, "volume_Å3_per_atom": 15.53, "magnetic_order": "none", "dimensions_of_bonding": 3, "is_polar": false, "nearest_neighbours_Å": {"Mg–Rh": 2.62, "Mg–In": 2.86}, "neighbours": {"Mg1": "6 Rh (2 at 2.62, 2 at 2.63 and 2 at 2.69 Å), 5 Mg (1 at 2.82 and 4 at 3.19 Å) and 2 In at 2.86 Å", "Mg2": "7 Rh at 2.65 to 2.82 Å, 1 In at 2.88 Å and 5 Mg (2 at 2.94, 1 at 3.01 and 2 at 3.19 Å)", "Rh1": "8 Mg (4 at 2.62 and 4 at 2.75 Å), 4 Rh at 3.13 Å and 2 In at 3.23 Å", "Rh2": "8 Mg (2 at 2.63, 2 at 2.65 and 4 at 2.67 Å) and 6 Rh (2 at 3.13, 2 at 3.22 and 2 at 3.24 Å)", "Rh3": "8 Mg (2 at 2.69, 2 at 2.72 and 4 at 2.82 Å) and 2 In at 2.96 Å", "In": "8 Mg (4 at 2.86 and 4 at 2.88 Å) and 6 Rh (4 at 2.96 and 2 at 3.23 Å)"}, "lowest_mixture_of_other_formulas": [{"formula": "Mg3Rh2", "space_group": "I4/mmm", "share_of_atoms": 0.417, "formation_energy_eV_per_atom": -0.446, "structure_is_by_analogy": true}, {"formula": "MgRh2In", "space_group": "Fm-3m", "share_of_atoms": 0.333, "formation_energy_eV_per_atom": -0.602, "structure_is_from": "the Materials Project"}, {"formula": "Mg2Rh", "space_group": "I4/mmm", "share_of_atoms": 0.25, "formation_energy_eV_per_atom": -0.429, "structure_is_from": "the Materials Project"}], "energy_above_that_mixture_meV_per_atom": 6}, "notes_on_the_results": {"notes": ["The relaxed crystal is itself among the listed phases, one from Alexandria.", "No lower state came from starting with parallel spins."]}, "run_times": {"relaxation_and_ground_state": ["The learned potential PET-MAD, first guess at the structure, which DFT may not use (12 atoms): 8 s on 4 vCPUs (AMD EPYC).", "r²SCAN single point, 5 runs (12 atoms): from 10 s (200 k-points, light settings) to 25 s (480 k-points) on 4 vCPUs (AMD EPYC), summing to 89 s.", "r²SCAN relaxation (12 atoms, 192 k-points, 5 steps): 10 s on 16 vCPUs (AMD EPYC).", "r²SCAN single point with band energies (12 atoms, 243 k-points, bands at 193 k-points): 19 s on 16 vCPUs (AMD EPYC).", "Together these used 14 vCPU-minutes."]}}